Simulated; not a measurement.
{"formula": "K3Pb2TaS6", "space_group": "C2/m", "property": "effective masses", "method": {"name": "r²SCAN+rVV10 without spin–orbit coupling or phonons, as the bare bands' conductivity masses, averaged over each edge's carriers at 300 K", "program": "The DFT code and BoltzTraP2 26.3.1", "known_error": "Without spin–orbit coupling, masses in compounds of Tl, Pb, Bi, Po or At can be far off, and in our tests on two lead chalcogenides were about four times the measured ones or more."}, "notes": ["A carrier's mass is the harmonic mean over directions.", "The distance to the next band is the least at one k-point, among the states within 0.1 eV of the edge.", "Spin–orbit coupling on its heavy atoms can change the masses markedly.", "Values are capped at 50 mₑ. A heavier mass is only rough, and the interpolation's noise can make it far too light.", "Coordinates of k are in the reciprocal axes of the conventional cell.", "The remaining notes are on the crystal's structure and ground state.", "With spin–orbit coupling a gap in r²SCAN+rVV10 is usually too narrow, so it needn't be nearer the real one than the gap without."], "caution": "The crystal's structure or ground state is in some doubt; see the notes after the results.", "values": {"electron_mass_mₑ": 2.9, "electron_masses_by_direction_mₑ": {"along a": 2.3, "along b": 2.8, "normal to the ab plane": 4.1}, "electron_density_of_states_mass_mₑ": 7.0, "effective_density_of_conduction_states_at_300_K_per_cm3": 4.7e+20, "conduction_bottom_at": "zone-boundary point k = (0, 1, 0.5)", "distance_to_the_next_conduction_band_eV": 0.0, "hole_mass_mₑ": 0.39, "hole_masses_by_direction_mₑ": {"along b": 0.23, "along a": 0.31, "normal to the ab plane": "over 50"}, "hole_density_of_states_mass_mₑ": 2.5, "effective_density_of_valence_states_at_300_K_per_cm3": 9.7e+19, "valence_top_at": "zone-boundary point k = (0.5, 0.5, 0)", "distance_to_the_next_valence_band_eV": 1.01}, "structure": {"cell": {"a": 7.11, "b": 12.262, "c": 7.438, "beta": 108.7}, "sites": [["K", "2a", 0, 0, 0], ["K", "4g", 0, 0.3227, 0], ["Pb", "4h", 0, 0.165, 0.5], ["Ta", "2d", 0, 0.5, 0.5], ["S", "4i", 0.2834, 0, 0.7045], ["S", "8j", 0.2114, 0.3557, 0.7016]], "relaxed_in": "r²SCAN+rVV10", "starting_structure": "a calculated one from the Alexandria database"}, "ground_state": {"method": "r²SCAN+rVV10", "program": "dft", "energy_above_hull_meV_per_atom": 41, "magnetic_order": "none"}, "notes_on_the_results": {"notes": ["Holes, whose edge lies at the zone-boundary point k = (0.5, 0.5, 0): 0.23 mₑ along b, 0.31 along a and 130 normal to the ab plane, with a harmonic mean of 0.39. Their density-of-states mass, with all bands and valleys, is 2.47 mₑ. At the edge's own wavevector, the next band lies 1.12 eV lower. Among the states within 0.1 eV of the edge, that vertical distance falls to about 1.01 eV.", "The remaining notes are on the crystal's structure and ground state.", "Spin–orbit coupling narrows the gap in r²SCAN+rVV10 little, if at all. In our tests on such compounds of Pb, Bi or Po, that gap was typically 20 to 30% narrower than HSE06's, which may itself be too wide."]}, "run_times": {"this_property": ["r²SCAN+rVV10 single point with band energies, 6 runs (12 atoms, 32 k-points): from 9 s (bands at 55 k-points) to 40 s (bands at 320 k-points) on 16 vCPUs (Intel Xeon), summing to 1.9 min.", "r²SCAN+rVV10 single point with band energies (12 atoms, 32 k-points, bands at 1 k-point): 9 s on 4 vCPUs (Intel Xeon).", "BoltzTraP2, band interpolation and Boltzmann transport (12 atoms, 4 bands, 713 irreducible k-points): 34 s on 4 vCPUs (AMD EPYC).", "Together these used 34 vCPU-minutes."]}}